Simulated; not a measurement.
{"formula": "Rb2CrO4", "space_group": "Pnma", "property": "lattice thermal conductivity", "of": {"temperature_K": 300}, "method": {"name": "the phonons' Boltzmann equation with three-phonon, four-phonon and isotope scattering, and wave-like tunnelling between branches, on forces from r²SCAN", "program": "The DFT code, phono3py 4.13 and FourPhonon 1.3, with our own scripts for the force constants", "known_error": "In our tests near 300 K, some in PBEsol, crystals that were too anharmonic for this method or had imaginary modes came out at 0.3 to 4 times the measured value."}, "notes": ["An element's sites are numbered in the order in which the structure lists them.", "Wavevectors q are in the reciprocal axes of the conventional cell.", "The remaining notes are on the crystal's structure and ground state.", "In a chromate or an alkali metal's vanadate, the gap in r²SCAN can be too wide, as four were by 15 to 23% in our tests."], "caution": "Some of these results are doubtful; see the notes after them.", "structure": {"cell": {"a": 8.007, "b": 6.042, "c": 10.714}, "sites": [["Rb", "4c", 0.0161, 0.25, 0.1964], ["Rb", "4c", 0.3327, 0.25, 0.9106], ["Cr", "4c", 0.2666, 0.25, 0.5786], ["O", "4c", 0.2053, 0.25, 0.4319], ["O", "4c", 0.471, 0.25, 0.5863], ["O", "8d", 0.1928, 0.0279, 0.6476]], "relaxed_in": "r²SCAN", "starting_structure": "a measured one from the Crystallography Open Database"}, "values": {"conductivity_W_per_m_K": null}, "ground_state": {"method": "r²SCAN", "program": "dft", "energy_above_hull_meV_per_atom": 0, "magnetic_order": "none"}, "notes_on_the_results": {"notes": ["The conductivity isn't settled, since the calculation gives its phonons a mean width of 20.3% of their frequencies, counting none as over 100%, which is too wide for the method, whose limit is 8%. That width may be the method's error, since the crystal has stiff bonds, with phonons up to 972 cm⁻¹, and where such bonds swing, as in a molecular ion, this method can overstate four-phonon scattering. Without four-phonon scattering, whose calculated rates are unsure once they are so high, the mean width would be 4.0%. The fitted force constants give no imaginary phonon.", "The solution itself came to 0.47 W/(m K), as a mean over directions. That and the figures below may be far off, and count as no values. In our tests, crystals that were too anharmonic mostly came out at 0.4 to 0.9 times their measured conductivities, but CuI at 4 times. The force constants were fitted to the forces in 50 randomly displaced supercells, with Born charges found by perturbation theory with r²SCAN.", "By direction, the solution came to 0.50 W/(m K) along a, 0.45 along b and 0.44 along c.", "The heat capacity is 1.76 MJ/(m³ K). In displacements as large as classical thermal motion's, the cubic forces are 17% of the harmonic ones. The strongest bonds set that figure, which says little of a loosely held atom. Over all the modes, most of which carry little heat, the phonons' widths are on average 20.3% of their frequencies, and would be 4.0% without four-phonon scattering. Four-phonon collisions make 44% of the scattering of those that carry the heat.", "Half of the heat is carried by phonons below 33 cm⁻¹, and nine tenths below 95, in a spectrum that reaches 972 and whose widest gap runs from 413 to 903. Half is carried by free paths of over 3.1 nm, in modes that hold 0.69% of the heat capacity. Half is carried by phonons that are faster than 1.8 km/s, and half by those that live longer than 1.8 ps. These medians follow whichever modes still carry the heat, so more scattering can raise them.", "By frequency, in steps of 20 cm⁻¹ from zero, the shares of the heat are 20, 41, 18, 7, 4, 1, 1 and 3%, with 4% above 160. By branch, counted from the lowest at each wavevector, the first 6 carry 20, 30, 19, 3, 3 and 2%, and the other 78 together 23%.", "These are the 8 modes with the largest shares of the heat on this mesh of 175 wavevectors, each with its number of equivalent wavevectors, its frequency, speed and lifetime, and their joint share: branch 3 at q = (0, 0, 1/5), ×2, 22 cm⁻¹, 3.4 km/s, 7.4 ps, 6.0%; branch 2 at q = (1/5, 0, 0), ×2, 18 cm⁻¹, 2.0 km/s, 12 ps, 5.3%; branch 2 at q = (0, 0, 1/5), ×2, 13 cm⁻¹, 2.0 km/s, 16 ps, 4.4%; branch 3 at q = (1/5, 0, 0), ×2, 32 cm⁻¹, 3.7 km/s, 3.0 ps, 4.2%; branch 3 at q = (1/5, 0, 1/5), ×4, 38 cm⁻¹, 3.3 km/s, 2.0 ps, 3.5%; branch 2 at q = (1/5, 0, 1/5), ×4, 22 cm⁻¹, 2.0 km/s, 5.1 ps, 3.3%; branch 1 at q = (1/5, 0, 0), ×2, 16 cm⁻¹, 1.9 km/s, 7.7 ps, 2.8%; branch 2 at q = (1/5, 1/7, 1/5), ×8, 26 cm⁻¹, 1.9 km/s, 2.5 ps, 2.5%. The modes nearest Γ also stand for the longer waves that the mesh misses, so their shares, and those of the lowest frequencies, depend on the mesh. The four-phonon rates are sampled at random, so the lifetime and share of a mode that is scattered mostly that way can be far off.", "It would be 54% higher without four-phonon scattering, the same with one isotope of each element, and the same by relaxation times. Tunnelling between modes gives 61% of it, or 0.28 W/(m K), which is left out of the shares of the heat above. Our own correction for the longest sound waves, which phono3py's mesh samples poorly, gives 7% of the conductivity. In grains of 100 nm, whose walls scatter every phonon, it is 0.45 W/(m K), or 96% as much. That includes 0.28 W/(m K) of tunnelling, which was calculated again with the walls' scattering added to the modes' widths. Of the heat in those grains, tunnelling aside, half is carried below 35 cm⁻¹ and nine tenths below 100, and the lowest three branches carry 66%. With tunnelling, the conductivity within such a grain is 0.49 W/(m K) along a, 0.45 along b and 0.42 along c. Tunnelling isn't calculated again for the mean values without four-phonon scattering and with one isotope of each element, but is held at 0.28 W/(m K).", "By the fitted force constants, the lowest optical mode at Γ is 36 cm⁻¹, with 60% of its kinetic energy on Rb (35% on Rb2 and 25% on Rb1) and 32% on O (20% on O3); and the lowest mode of the waves that double the cell, at q = (0, 0, 1/2), is 24 cm⁻¹, moving the atoms mostly along b, with 56% of its kinetic energy on Rb (29% on Rb2 and 27% on Rb1), 26% on O (13% on O3) and 18% on Cr. Under 40 cm⁻¹ the fit can be off by tens of cm⁻¹, and can hide a weak instability. A mode can be low because its atoms are heavy, so these shares needn't show which atom is held most loosely.", "At 300 K its phonons are strongly damped. Heat then also shifts their frequencies, which is left out, and can change the value by a third or more. The widths and the four-phonon share may be too high, and the conductivity too low, since the crystal has stiff bonds, with phonons up to 972 cm⁻¹, and where such bonds swing, as in a molecular ion, this method can overstate four-phonon scattering.", "A separate calculation of its harmonic spectrum, by frozen waves, found no imaginary mode at its own wavevectors."]}, "run_times": {"this_property": ["Drawing of randomly displaced supercells: 2 s on 4 vCPUs (AMD EPYC).", "r²SCAN single point, 54 runs: from 8 s (84 atoms, 2 k-points) to 49 s (140 atoms, 6 k-points) on 16 vCPUs, summing to 18 min.", "r²SCAN DFPT permittivity and Born charges with their ground state (28 atoms, 24 k-points, further k-points of its own for the field's response): 29 s on 16 vCPUs (AMD EPYC).", "phono3py and FourPhonon, phonon Boltzmann transport with three-phonon scattering and randomly sampled four-phonon processes, after a fit of force constants to given forces (28 atoms, 175 three-phonon q-points): 7.2 min on 16 vCPUs (AMD EPYC).", "Together these used 6.8 vCPU-hours."]}}